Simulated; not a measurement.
{"formula": "Sc3NiIr2Sn3", "space_group": "P-62m", "property": "relaxed structure and formation energy", "method": {"name": "r²SCAN", "program": "dft", "known_error": "On alloys and other crystals with few anions or none in our tests, it missed measured formation enthalpies by 0.05 eV per atom and volumes by 1.5% on average. Its competing phases and elements may have used one too. Put on one zero, their energies agreed within 0.13 meV per atom in nine of ten, but about one magnetic run in fifty ended in another state."}, "notes": ["A learned potential took the relaxation's first steps, and DFT finished it. No distortion of lower symmetry was looked for, except any that an order of spins or orbitals brings, so the crystal may be unstable against one.", "The values with spin–orbit coupling rest on a further run, with no atom moved. All the others leave it out.", "The hull is built from a list of measured and predicted phases of these elements, in the same method. Most of those were relaxed by a learned potential and then loosely by DFT, which in a few left the potential's cell as it was.", "In our tests the cohesive energies of 22 transition metals missed by 0.4 eV per atom on average, and a compound carries its elements' errors in proportion.", "The states at the Fermi level are averaged over about 0.1 eV.", "The formation energy is relative to hcp Sc (ferromagnetic in r²SCAN, unlike the real metal; the moments lower that metal by about 40 meV per Sc atom), ferromagnetic fcc Ni, fcc Ir and grey Sn.", "Our list of phases has no other structure of this formula, so none was compared.", "r²SCAN puts grey tin, the reference for Sn, about 0.1 eV per atom too far below white tin, the metal (against the real difference in Mehl et al., arXiv:2010.07168). So a metal's formation energy can be about 0.1 eV too high for each Sn atom, as our fit to measured intermetallics also finds, with a wide scatter. That changes its energy above the hull only where elemental Sn is a competing phase."], "structure": {"cell": {"a": 7.507, "c": 3.34}, "sites": [["Sc", "3f", 0.3962, 0, 0], ["Ni", "1a", 0, 0, 0], ["Ir", "2d", "1/3", "2/3", 0.5], ["Sn", "3g", 0.733, 0, 0.5]], "relaxed_in": "r²SCAN", "before_relaxation": {"source": "a calculated one from the Open Quantum Materials Database", "space_group": "P-62m", "cell": {"a": 7.57, "c": 3.341}, "sites": [["Sc", "3f", 0.3951, 0, 0], ["Ni", "1a", 0, 0, 0], ["Ir", "2d", "1/3", "2/3", 0.5], ["Sn", "3g", 0.7315, 0, 0.5]]}}, "values": {"formation_energy_eV_per_atom": -0.83, "energy_above_hull_meV_per_atom": 0, "cohesive_energy_eV_per_atom": 5.36, "band_gap_eV": 0.0, "states_at_fermi_level_per_eV_per_atom": 0.19, "unenhanced_sommerfeld_coefficient_mJ_per_K2_per_mol_of_atoms": 0.44, "density_g_per_cm3": 9.52, "volume_Å3_per_atom": 18.11, "magnetic_order": "none", "formation_energy_with_spin_orbit_eV_per_atom": -0.821, "band_gap_with_spin_orbit_eV": 0.0, "states_at_fermi_level_with_spin_orbit_per_eV_per_atom": 0.2, "dimensions_of_bonding": 3, "is_polar": false, "nearest_neighbours_Å": {"Ni–Sn": 2.61, "Ir–Sn": 2.78, "Sc–Ir": 2.84}, "neighbours": {"Sc": "4 Ir at 2.84 Å, 1 Ni at 2.97 Å, 6 Sn (2 at 3.03 and 4 at 3.11 Å) and 2 Sc at 3.34 Å", "Ni": "6 Sn at 2.61 Å and 3 Sc at 2.97 Å", "Ir": "3 Sn at 2.78 Å, 6 Sc at 2.84 Å and 2 Ir at 3.34 Å", "Sn": "2 Ni at 2.61 Å, 2 Ir at 2.78 Å, 6 Sc (2 at 3.03 and 4 at 3.11 Å) and 2 Sn at 3.34 Å"}, "shortest_distances_of_other_pairs_Å": {"Ni–Ni": 3.34}, "lowest_mixture_of_other_formulas": [{"formula": "ScIrSn", "space_group": "P-62m", "share_of_atoms": 0.667, "formation_energy_eV_per_atom": -0.862, "structure_is_by_analogy": true}, {"formula": "ScNiSn", "space_group": "Pnma", "share_of_atoms": 0.333, "formation_energy_eV_per_atom": -0.647, "structure_is_from": "the Materials Project"}], "energy_above_that_mixture_meV_per_atom": -40}, "notes_on_the_results": {"notes": ["The relaxed crystal is itself among the listed phases, one from OQMD.", "No lower state came from starting with parallel spins."]}, "run_times": {"relaxation_and_ground_state": ["The learned potential PET-OMat, first guess at the structure, which DFT may not use (9 atoms): 9 s on 4 vCPUs (Intel Xeon).", "r²SCAN single point, 5 runs (9 atoms): from 12 s (275 k-points, light settings) to 27 s (735 k-points) on 4 vCPUs (AMD EPYC), summing to 1.7 min.", "r²SCAN relaxation (9 atoms, 275 k-points, 5 steps): 26 s on 4 vCPUs (AMD EPYC).", "r²SCAN relaxation (9 atoms, 735 k-points, 5 steps): 17 s on 16 vCPUs (AMD EPYC).", "r²SCAN single point with band energies (9 atoms, 324 k-points, bands at 144 k-points): 12 s on 16 vCPUs (AMD EPYC).", "r²SCAN single point with density of states (9 atoms, 144 k-points, 1,152-point k-mesh for the density of states): 24 s on 4 vCPUs (AMD EPYC).", "r²SCAN+SOC single point with density of states (9 atoms, 144 k-points, 1,152-point k-mesh for the density of states): 34 s on 16 vCPUs (AMD EPYC).", "Together these used 27 vCPU-minutes."]}}